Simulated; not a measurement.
{"formula": "CrMnFeSb", "space_group": "F-43m", "property": "orbital make-up of the electronic states", "method": {"name": "r²SCAN, with Löwdin's projections of the states", "program": "our DFT code", "known_error": "In our tests on 61 crystals, our DFT code and VASP agreed within 0.05 eV on a centre and 1 point on a share nine times in ten, but another choice of orbitals often changes a share by 10 to 60% of itself, and typically moves a centre by 0.1 eV, or by 0.3 for an early metal's d and 0.7 for a metal's p."}, "notes": ["Our DFT code projects the states on free atoms' orbitals, made orthogonal by Löwdin's method, and our own script averages over energy, so counts and shares are approximate.", "A shell's centre is the mean energy of the middle 80% of its filled states, over all its element's atoms, and its marks are the means around their 10% and 90% points. Its count includes its share of the bonds, so a formally empty shell has one too.", "Energies are from the Fermi level, and states are counted down to −12 eV, or −17 for Cr 3d, Sb 5s and Sb 5p. A shell may have gaps between its marks, so its centre is a mean and needn't be a level. Weight in a distant band can pull a mark far out, and the centre too.", "Densities of states are of both spins, and are converged to about 5%, except beside narrow peaks and in dips. Those at the Fermi level are averaged over about 0.1 eV, so beside a steep edge they take in its tail.", "The rest of the states lies in shells that aren't named, such as most elements' outer s, or in no orbital, as between the atoms. Most metals' empty p shells aren't projected on, so their neighbours' counts and shares take in part of that weight.", "These states are calculated without spin–orbit coupling, which would split Sb 5p.", "The remaining notes are on the crystal's structure and ground state.", "r²SCAN puts the magnetic metals Cr, Fe and Co too low in energy beside many of their compounds, so one that has been made can seem unstable, most of all where that element is among its competing phases.", "r²SCAN can give a metal moments that are too large, or that the real one lacks, and can choose the wrong order."], "values": {"filled_shells": {"Cr 3d": {"electrons_per_atom": 5.2, "centre_eV": -2.85, "lower_mark_eV": -5.3, "upper_mark_eV": -1.3}, "Mn 3d": {"electrons_per_atom": 5.7, "centre_eV": -3.01, "lower_mark_eV": -4.7, "upper_mark_eV": -1.4}, "Fe 3d": {"electrons_per_atom": 7.1, "centre_eV": -1.86, "lower_mark_eV": -4.0, "upper_mark_eV": -0.8}, "Sb 5s": {"electrons_per_atom": 1.5, "centre_eV": -11.32, "lower_mark_eV": -12.2, "upper_mark_eV": -6.9}, "Sb 5p": {"electrons_per_atom": 3.8, "centre_eV": -5.08, "lower_mark_eV": -7.0, "upper_mark_eV": -2.0}}, "states_at_the_fermi_level_per_eV_per_atom": 0.28, "mean_states_per_eV_per_atom_in_ranges_from_the_fermi_level": {"−1.5 to 0 eV": 0.9, "−0.3 to 0 eV": 0.17, "0 to 0.3 eV": 0.37, "0 to 1.5 eV": 0.78}, "shares_at_the_fermi_level_percent": {"Fe 3d": 48, "Cr 3d": 32, "Sb 5p": 7, "Mn 3d": 3, "Sb 5s": 2, "the rest": 9}, "states_at_the_fermi_level_per_eV_per_atom_of_its_element": {"Cr 3d": 0.36, "Mn 3d": 0.034, "Fe 3d": 0.54, "Sb 5s": 0.018, "Sb 5p": 0.078}}, "structure": {"cell": {"a": 6.169}, "sites": [["Cr", "4a", 0, 0, 0], ["Mn", "4c", 0.25, 0.25, 0.25], ["Fe", "4b", 0.5, 0.5, 0.5], ["Sb", "4d", 0.75, 0.75, 0.75]], "relaxed_in": "r²SCAN", "starting_structure": "a calculated one from the Open Quantum Materials Database"}, "ground_state": {"method": "r²SCAN", "program": "our DFT code", "energy_above_hull_meV_per_atom": 185, "magnetic_order": "ferrimagnetic"}, "notes_on_the_results": {"notes": ["Within 1.5 eV of the Fermi level the density of states, per eV and atom and averaged over about 0.1 eV, is highest (1.96) at −1.00 eV. It stays above half of that from −1.33 to −0.73 eV. Within 1.5 eV of the Fermi level it is lowest (0.13) at −0.20 eV."]}, "run_times": {"this_property": ["Our DFT code, r²SCAN single point with density of states (4 atoms, 10×10×10 k-mesh, 18×18×18 k-mesh for the density of states, spin-polarised): 72 s on 4 vCPUs (Intel Xeon)."]}}